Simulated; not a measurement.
{"material": "amorphous SiO₂/largely crystalline HfO₂ with an oxide layer of 50% Mg and 50% Sr", "family": "dipole layers between amorphous silica and largely crystalline hafnia", "design": {"dopant": "Mg", "codopant": "Sr", "share": 50}, "added_cations_1e14_per_cm2": {"Mg": 3.63, "Sr": 3.63}, "method": "Learned potentials made this structure. NEP89 quenched the two films, and PET-MAD relaxed them, and then, with every mass set to 25 u, melted the middle of the stack at 5000 K, held it at 3200 K for 4.5 ps, cooled it to 1400 K in 9 ps and then to 100 K, and relaxed it. r²SCAN at 500 eV (PAW, Γ point, dipole correction) then relaxed it for up to 12 steps, towards 0.12 eV/Å. Atoms tagged 0 stayed where the potentials put them, and those tagged 2 moved as one body. The undoped stacks' and crystalline oxides' values were calculated beforehand in the DFT code, with the same PAW files. A threshold shift is the vacuum step of a blank, which is the same stack with a layer of HfO₂, less this stack's.", "check_against_measurements": "This method missed its check: for six elements, differences between mean shifts were 0.32 V off, where 0.25 was allowed and predicting no change gives 0.44. That supports a large change's direction, and not its size. The other quantities are unchecked. Measured with Sr alone, in other stacks: the most negative of five caps of unknown dose (Kirsch et al., Applied Physics Letters, 2008), whose shifts were 0.25 to 0.6 V in size (Sivasubramani et al., VLSI Symposium 2007).", "limits": "There is no silicon channel, gate metal or fixed charge, and the layer was put at the interface by hand. The potentials have no explicit long-range electrostatics. PET-MAD's energies favour large dipoles more than r²SCAN's do, so it probably exaggerates differences between layers. The slab's free faces can set its gap. The melt's height is fixed by an assumed volume for each oxide, which the added thickness mostly repeats.", "note": "This is one small glass. Its step scatters from glass to glass by 0.6 to 1.2 V, depending on the layer, so only the mean of many is a prediction. A state's shares are as the DFT code divides it among the atoms, and another division would give other shares.", "zero_of_the_shifts": "The blank only adds HfO₂ to HfO₂, which should shift nothing, yet its vacuum step lies 0.26 ± 0.05 V from that of the stack with no layer, for an unknown cause. So the zero of these shifts is unsure by about that much, and those from the blank were mostly more negative than the measured ones.", "threshold_shift_of_all_cells_V": {"mean": -0.717, "standard_error": 0.08, "cells": 128, "mean_from_the_stack_with_no_layer": -0.452}, "r2SCAN": {"vacuum_step_hafnia_less_silica_eV": -1.065, "slab_gap_eV": 3.887, "highest_filled_state_shares": {"Si": 0.02, "O": 0.94, "Hf": 0.02, "Sr": 0.01, "Mg": 0.0}, "lowest_empty_state_shares": {"Si": 0.0, "O": 0.41, "Hf": 0.57, "Sr": 0.01, "Mg": 0.01}, "threshold_shift_V": -0.768, "largest_force_left_eV_per_angstrom": 0.101, "dopants": {"Mg": {"effective_coordination_number": 4.39, "oxygen_bond_angstrom": 2.027, "share_of_its_oxygens_on_Si": 0.6, "share_of_its_oxygens_on_Hf": 0.33}, "Sr": {"effective_coordination_number": 4.53, "oxygen_bond_angstrom": 2.464, "share_of_its_oxygens_on_Si": 0.6, "share_of_its_oxygens_on_Hf": 0.4}}, "Si_O_Si_bridges": 43, "oxygens_on_one_Si": 10, "O_O_bonds": 0}, "structure_from_the_learned_potentials": {"cell_angstrom": [10.5, 10.5, 29.0], "elements": "Si O O O O Si O Si O O O O O O O O Si O O O O Si Si O Si Si Si Si O O O O O O O O O Si O O O Si Si O O O Si O Si Si Si Si O O Si O O O O O O O Si Si O O Si Si O Si O O Hf O O O Hf O O Hf O Hf Hf Hf O O O Hf Hf Hf O O O O O O O O O O O Hf O Hf Hf O O O Hf Hf O Hf O Hf O O O O O Hf Hf O O O O O Hf O O O O Hf Hf O Hf O O O O O O O Hf Hf Sr O O O O Sr O Sr Sr O Mg Mg Mg O O Mg", "tags": "1111100110011010000000000111011101111111110010011001101101101011000000012121111111212112121212121221222211211111112122222122211122122111222212221111111111111111", "positions_angstrom": [[2.668, 9.895, 11.129], [4.542, 6.334, 14.199], [5.582, 1.836, 12.244], [2.581, 8.276, 11.239], [4.087, 10.463, 10.592], [8.188, 0.898, 7.018], [1.486, 5.811, 5.369], [5.658, 5.256, 13.703], [2.061, 3.32, 13.252], [5.612, 6.841, 7.366], [10.018, 4.666, 8.628], [8.168, 1.264, 11.27], [7.59, 9.105, 15.968], [2.063, 1.444, 7.989], [8.708, 8.949, 10.598], [3.98, 1.221, 6.04], [5.26, 0.381, 6.611], [0.76, 6.857, 7.684], [5.217, 0.581, 8.212], [10.128, 4.132, 6.122], [8.543, 2.496, 7.345], [6.962, 6.324, 8.164], [1.515, 7.2, 6.278], [6.756, 0.891, 6.206], [4.861, 9.972, 9.32], [1.554, 7.02, 11.442], [9.794, 1.25, 11.345], [8.327, 4.623, 13.189], [9.312, 0.175, 6.044], [10.296, 2.396, 12.368], [6.855, 3.389, 10.531], [8.248, 5.274, 11.686], [3.102, 7.544, 6.492], [0.097, 7.68, 11.92], [5.662, 5.255, 12.055], [2.476, 0.4, 12.331], [6.265, 9.423, 9.919], [0.497, 3.225, 13.579], [1.641, 10.185, 9.955], [10.388, 1.482, 9.823], [6.49, 5.72, 9.577], [7.008, 2.305, 11.731], [1.259, 4.335, 6.082], [4.125, 8.691, 8.627], [1.38, 6.021, 10.083], [7.865, 5.227, 7.299], [2.407, 1.551, 6.359], [8.595, 8.779, 13.372], [8.156, 9.867, 14.629], [0.943, 5.465, 8.505], [9.067, 4.085, 7.377], [7.73, 9.149, 9.333], [7.669, 3.117, 13.057], [0.387, 9.993, 7.908], [9.497, 8.885, 11.994], [0.445, 2.632, 15.121], [1.448, 0.438, 5.663], [10.246, 10.347, 12.058], [5.262, 3.852, 14.345], [7.754, 7.709, 8.597], [9.856, 4.521, 13.826], [8.077, 10.421, 8.363], [6.806, 4.956, 10.934], [2.938, 6.882, 14.21], [0.643, 8.482, 5.726], [5.111, 9.277, 6.287], [0.287, 9.986, 6.285], [4.492, 8.036, 7.17], [2.027, 2.975, 5.625], [0.948, 0.635, 8.909], [1.867, 4.512, 7.586], [3.0, 8.472, 14.282], [8.457, 9.635, 22.092], [8.707, 2.689, 19.69], [4.577, 9.628, 23.579], [6.184, 0.781, 17.726], [10.06, 0.89, 19.478], [7.281, 5.501, 14.112], [6.265, 7.74, 17.903], [2.279, 6.09, 18.197], [6.008, 6.082, 19.809], [4.876, 7.851, 19.488], [0.623, 0.874, 23.189], [2.215, 9.522, 18.155], [7.342, 0.886, 21.809], [8.738, 6.127, 19.993], [8.835, 7.851, 17.99], [5.874, 0.881, 23.203], [7.474, 6.14, 18.365], [3.214, 6.12, 22.098], [3.526, 9.578, 19.963], [1.768, 9.622, 23.617], [6.482, 4.356, 17.977], [4.577, 6.123, 23.58], [3.477, 6.093, 19.864], [1.769, 6.119, 23.617], [1.035, 4.25, 17.717], [7.022, 6.135, 23.631], [1.772, 2.62, 23.616], [0.836, 6.019, 19.71], [4.627, 4.379, 21.615], [0.625, 7.872, 23.194], [4.623, 0.876, 21.617], [0.624, 4.372, 23.193], [2.152, 2.609, 18.478], [3.339, 0.876, 18.05], [4.58, 2.631, 23.572], [9.119, 5.06, 17.73], [7.397, 2.437, 18.067], [10.144, 7.862, 19.518], [0.753, 2.698, 19.893], [4.845, 0.794, 19.456], [3.546, 4.263, 17.939], [10.124, 4.44, 19.442], [9.87, 0.886, 21.606], [3.481, 2.632, 20.001], [9.874, 7.88, 21.61], [4.627, 7.871, 21.62], [9.827, 9.635, 23.564], [5.874, 4.382, 23.205], [8.46, 6.135, 22.098], [3.515, 7.864, 17.95], [7.345, 7.883, 21.812], [7.023, 2.633, 23.625], [7.02, 9.633, 23.622], [8.723, 9.584, 19.936], [4.951, 4.312, 19.481], [6.024, 9.59, 19.605], [2.096, 0.872, 21.801], [9.828, 6.13, 23.571], [5.944, 2.524, 19.648], [8.458, 2.636, 22.094], [3.213, 9.622, 22.1], [0.729, 9.679, 19.547], [7.471, 9.491, 18.107], [0.998, 7.678, 17.966], [9.872, 4.383, 21.609], [2.1, 7.87, 21.808], [7.344, 4.388, 21.814], [2.096, 4.371, 21.803], [0.722, 1.307, 17.796], [9.83, 2.631, 23.566], [5.876, 7.879, 23.207], [3.212, 2.623, 22.095], [10.458, 7.99, 15.836], [6.969, 0.364, 14.247], [2.203, 6.165, 15.524], [4.03, 1.377, 14.655], [8.457, 2.756, 16.42], [1.588, 0.272, 14.403], [8.736, 0.647, 17.945], [3.188, 3.751, 15.408], [4.886, 9.674, 15.349], [1.623, 9.615, 16.361], [9.802, 1.299, 16.336], [3.645, 1.895, 12.742], [5.936, 2.009, 14.236], [2.164, 6.323, 12.808], [9.646, 10.394, 15.033], [9.918, 4.035, 16.258]]}, "structure_after_r2SCAN": {"cell_angstrom": [10.5, 10.5, 29.0], "elements": "Si O O O O Si O Si O O O O O O O O Si O O O O Si Si O Si Si Si Si O O O O O O O O O Si O O O Si Si O O O Si O Si Si Si Si O O Si O O O O O O O Si Si O O Si Si O Si O O Hf O O O Hf O O Hf O Hf Hf Hf O O O Hf Hf Hf O O O O O O O O O O O Hf O Hf Hf O O O Hf Hf O Hf O Hf O O O O O Hf Hf O O O O O Hf O O O O Hf Hf O Hf O O O O O O O Hf Hf Sr O O O O Sr O Sr Sr O Mg Mg Mg O O Mg", "tags": "1111100110011010000000000111011101111111110010011001101101101011000000012121111111212112121212121221222211211111112122222122211122122111222212221111111111111111", "positions_angstrom": [[2.671, 9.781, 11.128], [4.471, 6.025, 14.192], [5.578, 1.681, 12.229], [2.614, 8.162, 11.095], [4.038, 10.464, 10.564], [8.188, 0.898, 7.018], [1.486, 5.811, 5.369], [5.689, 5.092, 13.657], [1.927, 2.908, 13.447], [5.612, 6.841, 7.366], [10.018, 4.666, 8.628], [8.085, 1.133, 11.149], [7.195, 8.503, 15.591], [2.063, 1.444, 7.989], [8.833, 8.94, 10.428], [3.98, 1.221, 6.04], [5.26, 0.381, 6.611], [0.76, 6.857, 7.684], [5.217, 0.581, 8.212], [10.128, 4.132, 6.122], [8.543, 2.496, 7.345], [6.962, 6.324, 8.164], [1.515, 7.2, 6.278], [6.756, 0.891, 6.206], [4.861, 9.972, 9.32], [1.595, 6.922, 11.373], [9.702, 1.14, 11.249], [8.324, 4.459, 13.112], [9.312, 0.175, 6.044], [10.233, 2.367, 12.147], [6.785, 3.3, 10.488], [8.282, 5.126, 11.625], [3.102, 7.544, 6.492], [0.157, 7.62, 11.848], [5.701, 5.205, 12.02], [2.554, 0.049, 12.5], [6.268, 9.423, 9.927], [0.341, 2.884, 13.554], [1.6, 10.253, 10.048], [10.292, 1.417, 9.738], [6.514, 5.681, 9.563], [6.953, 2.178, 11.657], [1.259, 4.335, 6.082], [4.125, 8.691, 8.627], [1.413, 5.94, 10.038], [7.865, 5.227, 7.299], [2.407, 1.551, 6.359], [8.403, 8.375, 13.027], [7.916, 9.318, 14.351], [0.943, 5.465, 8.505], [9.067, 4.085, 7.377], [7.722, 9.152, 9.3], [7.692, 2.957, 12.963], [0.387, 9.993, 7.908], [9.492, 8.761, 11.864], [-0.097, 2.037, 14.883], [1.448, 0.438, 5.663], [10.14, 10.274, 12.077], [5.428, 3.649, 14.244], [7.754, 7.709, 8.597], [9.791, 4.282, 13.875], [8.077, 10.421, 8.363], [6.814, 4.865, 10.889], [2.86, 6.582, 14.153], [0.643, 8.482, 5.726], [5.111, 9.277, 6.287], [0.287, 9.986, 6.285], [4.492, 8.036, 7.17], [2.027, 2.975, 5.625], [0.948, 0.635, 8.909], [1.867, 4.512, 7.586], [2.949, 8.161, 14.23], [7.962, 8.854, 21.753], [8.202, 1.939, 19.368], [4.081, 8.847, 23.24], [5.673, 0.016, 17.394], [9.578, 0.157, 19.123], [7.326, 5.362, 14.066], [5.782, 6.998, 17.569], [1.766, 5.348, 17.942], [5.515, 5.321, 19.485], [4.407, 7.099, 19.173], [0.127, 0.093, 22.85], [1.749, 8.702, 17.83], [6.847, 0.105, 21.47], [8.226, 5.373, 19.657], [8.334, 7.061, 17.621], [5.378, 0.1, 22.864], [6.95, 5.374, 18.038], [2.719, 5.338, 21.759], [3.046, 8.82, 19.636], [1.272, 8.84, 23.278], [5.899, 3.603, 17.632], [4.081, 5.342, 23.241], [2.987, 5.307, 19.583], [1.273, 5.338, 23.278], [0.517, 3.572, 17.438], [6.526, 5.354, 23.292], [1.276, 1.839, 23.277], [0.314, 5.288, 19.431], [4.131, 3.598, 21.276], [0.129, 7.091, 22.855], [4.127, 0.095, 21.278], [0.128, 3.59, 22.854], [1.642, 1.88, 18.111], [2.803, 0.106, 17.706], [4.084, 1.85, 23.233], [8.533, 4.188, 17.468], [6.859, 1.693, 17.763], [9.628, 7.109, 19.17], [0.269, 1.93, 19.562], [4.321, 0.026, 19.109], [3.025, 3.539, 17.672], [9.628, 3.682, 19.139], [9.374, 0.105, 21.266], [2.981, 1.848, 19.649], [9.378, 7.099, 21.271], [4.131, 7.09, 21.281], [9.331, 8.854, 23.224], [5.378, 3.6, 22.866], [7.964, 5.354, 21.759], [3.025, 7.063, 17.703], [6.849, 7.102, 21.473], [6.527, 1.851, 23.286], [6.524, 8.852, 23.283], [8.225, 8.807, 19.568], [4.437, 3.554, 19.175], [5.54, 8.841, 19.267], [1.6, 0.09, 21.462], [9.332, 5.348, 23.232], [5.446, 1.754, 19.311], [7.962, 1.855, 21.755], [2.717, 8.841, 21.761], [0.221, 8.946, 19.167], [7.003, 8.73, 17.778], [0.488, 6.908, 17.64], [9.376, 3.602, 21.27], [1.605, 7.089, 21.469], [6.849, 3.607, 21.475], [1.601, 3.59, 21.464], [0.177, 0.654, 17.41], [9.335, 1.85, 23.226], [5.38, 7.098, 22.868], [2.717, 1.842, 21.756], [10.069, 7.261, 15.434], [6.902, -0.018, 13.98], [2.043, 5.744, 15.32], [4.169, 1.241, 14.702], [7.746, 2.048, 15.96], [1.362, -0.106, 14.456], [8.21, -0.036, 17.62], [3.377, 3.539, 15.281], [4.799, 9.47, 15.053], [1.146, 8.84, 16.066], [9.244, 0.683, 16.016], [3.714, 1.568, 12.836], [6.193, 1.816, 14.325], [2.17, 6.125, 12.672], [9.406, 9.698, 14.869], [9.322, 3.37, 15.93]]}, "run_times": ["melt and quench of 2 cells with the learned potential PET-MAD, 64 runs (160 atoms): 1,977 to 6,755 s each on 4 vCPUs (AMD EPYC, Intel Xeon).", "r²SCAN relaxation, 128 runs (160 atoms): 87 to 1,146 s each on 16 vCPUs (AMD EPYC, Intel Xeon).", "HSE06 single point, 4 runs (160 atoms): 406 to 487 s each on 16 vCPUs (AMD EPYC)."]}